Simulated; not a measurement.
{"fragment": "Ni(CH3C(O)CHC(CH2)O)(acac)", "formula": "NiC10H13O4", "abbreviations": {"acac": "acetylacetonate, C5H7O2"}, "face": "NiSi₂(111)", "about": "Part of a network of reactions for the thermal atomic layer deposition of NiSi2 on itself. The slab was cut from the crystal at rev-vdW-DF2's lattice (a = 5.437 Å), and is 10.9 Å thick, with its lowest 50% of atoms held and Si outermost. In rev-vdW-DF2 it had the lowest surface energy of 18 endings of 9 low-index faces that aren't polar, each in its smallest cell, at chemical potentials midway between those of the film's equilibria with its two neighbouring solids. In rev-vdW-DF2's tests of this slab with Cl, CO and an adatom, a finer k-mesh than the energies' moved an energy of adsorption by up to 0.02 eV (2.5%), a wider cell (where the site was the same) by 0.009 eV (1.1%), and more held layers by 0.01 eV (1.2%), where the percentages are of those energies' mean size.", "method": "Plane-wave PAW DFT. rev-vdW-DF2 made the structures and vibrations, from starts that learned potentials proposed, and r²SCAN+rVV10, optB88-vdW and RPBE are single points on those structures. optB88-vdW is close kin to rev-vdW-DF2, so their agreement shows little, and RPBE has no dispersion, so it binds large fragments too weakly. A star marks what is adsorbed. Each fragment is alone in its cell on a clean face, where a film that grows is crowded and rough. Energies are electronic, with no zero-point energy unless they say so. The slab is Ni48Si96, with its lowest 72 atoms held, in a cell of 1.54 nm² by 30 Å, with a dipole correction. Its k-mesh is 2×2 shifted for structures and 2×2 shifted for energies, which are extrapolated from a Gaussian smearing of 0.2 eV. Each energy had a search for lower electronic states. rev-vdW-DF2's also tested for a magnet, and the other methods have spin only where it found one. Free molecules and solids were relaxed in rev-vdW-DF2 too, in cells and meshes of their own, and each method has one cutoff for them and the slab. Atoms count as bonded within 1.22 times the sum of their covalent radii plus 0.1 Å, and hollows of different stacking aren't told apart. Wavenumbers are with the slab held still, so by the reduced mass the stretch of a bond to one of its atoms is too low, by up to about half where that atom is much the lighter.", "search": "The learned potential PET-MAD relaxed 64 starts, which were made by docking it at random sites. It then tried 32 changes to the lowest. Another learned potential relaxed 96 more starts. DFT relaxed 5 of the proposed structures. Its state came from none of those searches' starts, but from a second search or a saddle's descent.", "known_errors": ["Against 9 binding energies of H, O and small molecules on Ru, Rh and Ir, derived from measurements, the mean absolute error was 0.33 eV (29% of the mean size) in rev-vdW-DF2, 0.49 (43%) in r²SCAN+rVV10, 0.33 (29%) in optB88-vdW and 0.29 (25%) in RPBE. In rev-vdW-DF2, all of them were too strong. RPBE's error is mostly that of NH₃ and two alkanes, which it binds too weakly or not at all. In rev-vdW-DF2, 7 differences between them of over 0.2 eV (0.61 on average) were 25% off, and 100% had the right sign. So rev-vdW-DF2 missed our pass mark (0.2 eV and 25%, with differences under 50% off and 85% right in sign). Trends between faces are barely tested. No measured case had a halogen, a precursor or a large ligand, or was on Mo or a compound.", "In all 26 whole reactions that were checked against tabulated enthalpies (of metal halides, carbonyls and RuO₄), all four methods put the way from the gaseous precursor to the film too far uphill, by a mean 1.6 to 1.9 eV a molecule (47% to 57% of the mean size). Their spread doesn't show this error, and how it's shared among the steps is unknown.", "A random 75 early fragments were searched again, about three times as hard and from another seed. In rev-vdW-DF2 that found a state over 0.1 eV lower (3% of a mean formation energy) in 6 of them, by at most 0.8 eV. The larger ones among them had had about 50 to 65 starts on PET-MAD, where later ones have 112."], "first_starts_that_became_something_else_on_PET-MAD": {"Ni(CH3C(O)CHC(CH2)O)* + acac*": 4, "Ni(acac)* + CH3C(O)CHC(CH2)O*": 2, "Ni(CH3C(O)CHC(CH2)O)(CH3CCHC(CH3)O)* + O*": 1, "Ni(CH3C(O)CH(C(CH3)(O))OC(CH3)CHC(CH2)O)*": 1}, "formation_energy_eV": {"reaction": "Ni(solid) + 10 CH4(g) + 4 H2O(g) → Ni(CH3C(O)CHC(CH2)O)(acac)* + 17.5 H2(g)", "rev-vdW-DF2": 8.6, "r²SCAN+rVV10": 9.62, "optB88-vdW": 8.05, "RPBE": 12.59, "range": "4.54 eV, 47% of their mean size (1.57 eV without RPBE)", "signs": "agree"}, "in_rev-vdW-DF2": {"bonded": "Ni to 1 Si; C to 1 Si; O to 1 Si (×2)", "bonds_to_the_slab_Å": {"Ni1–Si(s)": [2.33], "C2–Si(s)": [1.97], "O20–Si(s)": [1.7], "O28–Si(s)": [1.68]}, "own_bonds_Å": {"C2–C5": 1.49, "Ni1–O6": 1.92, "C5–O6": 1.29, "C5–C7": 1.42, "C7–C9": 1.41, "C9–C10": 1.51, "Ni1–O14": 1.93, "C9–O14": 1.28, "C15–C19": 1.5, "C19–O20": 1.34, "Ni1–C21": 1.96, "C19–C21": 1.41, "Ni1–C23": 2.14, "C21–C23": 1.43, "C23–C24": 1.5, "C23–O28": 1.38}, "bader_charge_e": -2.11, "bader_charges_e": {"Ni1": 0.58, "C2": -0.57, "C5": 0.73, "O6": -1.1, "C7": -0.09, "C9": 0.76, "C10": 0.01, "O14": -1.12, "C15": 0.04, "C19": 0.57, "O20": -1.36, "C21": -0.09, "C23": 0.48, "C24": 0.04, "O28": -1.36}, "work_function_eV": {"clean": 4.74, "with_it": 3.97}, "largest_move_of_a_slab_atom_Å": 0.18, "poses_and_their_eV_above_it_on_the_structures_mesh": [["Ni to 1 Si; C to 1 Si; O to 1 Si (×2)", 0.0], ["Ni to 1 Ni and 2 Si; C to 1 Si; O to 1 Si (×2)", 0.45], ["Ni to 1 Ni and 2 Si; C to 1 Si (×2); O to 1 Si", 0.53], ["Ni to 1 Ni and 1 Si; C to 1 Si; O to 1 Si (×2)", 0.63]], "structure_Å": "Ni1 0.00 0.00 2.32; C2 -3.53 -2.19 2.01; H3 -3.90 -3.15 2.42; H4 -4.22 -1.37 2.28; C5 -2.13 -1.88 2.41; O6 -1.81 -0.63 2.42; C7 -1.23 -2.94 2.67; H8 -1.65 -3.94 2.76; C9 0.15 -2.79 2.93; C10 0.97 -3.98 3.33; H11 1.47 -3.78 4.29; H12 1.77 -4.14 2.58; H13 0.37 -4.90 3.41; O14 0.80 -1.69 2.81; C15 3.03 0.20 3.42; H16 3.91 0.79 3.73; H17 3.39 -0.57 2.72; H18 2.58 -0.29 4.28; C19 2.07 1.11 2.72; O20 2.60 1.78 1.68; C21 0.84 1.48 3.30; H22 0.67 1.10 4.31; C23 -0.27 2.10 2.65; C24 -1.56 2.31 3.39; H25 -1.58 3.34 3.81; H26 -1.70 1.59 4.20; H27 -2.41 2.22 2.70; O28 -0.04 3.07 1.70; Si(s) -0.28 -0.34 0.03; Si(s) -3.64 -2.33 0.06; Si(s) 2.94 1.52 0.03; Si(s) -0.29 3.34 0.07"}, "doubts": ["Some of these results are doubtful; see the notes after them."], "notes_on_the_results": {"doubts": ["In DFT 1 of its 5 starts didn't stay whole, and the lowest of those became Ni(CH3C(O)CHC(CH2)O)* + acac*, so this minimum may be a high and short-lived one, whose energy is no guide to how strongly the face binds it."]}, "run_times": ["a search for a fragment's poses with the learned potential PET-MAD (172 atoms): 866 s on 16 vCPUs (AMD EPYC).", "relaxations with a learned potential, and not DFT (172 atoms): 37 s on one shared H100.", "rev-vdW-DF2 relaxation of a slab, 6 runs (144 to 172 atoms): 56 to 2,312 s each on 16 vCPUs (AMD EPYC, Intel Xeon).", "rev-vdW-DF2 single point on a slab, with a search for lower electronic states, 3 runs (144 to 172 atoms): 43 to 906 s each on 16 vCPUs (AMD EPYC, Intel Xeon).", "r²SCAN+rVV10 single point on a slab, with a search for lower electronic states, 2 runs (144 to 172 atoms): 229 to 508 s each on 16 vCPUs (AMD EPYC, Intel Xeon).", "optB88-vdW single point on a slab, with a search for lower electronic states, 2 runs (144 to 172 atoms): 49 to 93 s each on 16 vCPUs (AMD EPYC, Intel Xeon).", "RPBE single point on a slab, with a search for lower electronic states, 2 runs (144 to 172 atoms): 35 to 63 s each on 16 vCPUs (AMD EPYC).", "rev-vdW-DF2 force constants of an adsorbate by finite differences in the DFT code, 5 runs (172 atoms): 1,026 to 4,087 s each on 16 vCPUs (AMD EPYC, Intel Xeon)."]}